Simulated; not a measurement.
{"formula": "NaAsSe2", "space_group": "Pbca", "property": "the gap in a hybrid made for molecules, with unscreened exchange at long range", "method": {"name": "a long-range corrected hybrid, starting from the crystal as relaxed in r²SCAN+rVV10", "program": "dft", "settings": {"hybrid": "LC-wPBE"}, "run_in": "LC-ωPBE", "as_run": ["The DFT code calculated the crystal as relaxed in r²SCAN+rVV10, with no atom moved, in LC-ωPBE, which has no exact exchange at short range and 100% at long range, on PBE."], "in_general": "CAM-B3LYP (Yanai et al., 2004) and LC-ωPBE (Vydrov and Scuseria, 2006) lack a crystal's screening. Spin–orbit coupling and zero-point motion are left out. Allowing for those, in our tests CAM-B3LYP's gaps were 1 to 3 eV too wide in semiconductors and main-group oxides, and LC-ωPBE's 4 to 5, reaching 5 and 7 with partly filled d shells. CAM-B3LYP was within about 1 eV in alkali halides and alkaline-earth fluorides. The DFT code gives the levels and the moments. Our own scripts find the band edges, taking levels between the k-mesh's points from a like hybrid of shorter range."}, "notes": ["The DFT code calculated the crystal as relaxed in r²SCAN+rVV10, with no atom moved, in LC-ωPBE, which has no exact exchange at short range and 100% at long range, on PBE."], "structure": {"cell": {"a": 5.81, "b": 24.042, "c": 11.817}, "sites": [["Na", "8c", 0.2171, 0.2509, 0.1239], ["Na", "8c", 0.2384, 0.4985, 0.6248], ["As", "8c", 0.2083, 0.6089, 0.8548], ["As", "8c", 0.242, 0.142, 0.3547], ["Se", "8c", 0.1643, 0.1253, 0.1518], ["Se", "8c", 0.2168, 0.238, 0.3737], ["Se", "8c", 0.2147, 0.1249, 0.6517], ["Se", "8c", 0.2384, 0.513, 0.8745]], "relaxed_in": "r²SCAN+rVV10", "starting_structure": "a measured one from the Crystallography Open Database"}, "values": {"band_gap_by_LC-ωPBE_in_eV": 5.89}, "notes_on_the_results": {"notes": ["Band gap (LC-ωPBE): 5.89 eV, direct, at Γ. r²SCAN+rVV10's own gap is 1.26 eV, and direct."]}, "run_times": {"this_calculation": ["LC-ωPBE single point (64 atoms, 4 k-points): 19 min on 32 vCPUs (AMD EPYC).", "The DFT code, double-range-separated hybrid single point with band energies (64 atoms, 4 k-points, bands at 3 k-points): 47 min on 32 vCPUs (AMD EPYC).", "Together these used 35 vCPU-hours."]}}